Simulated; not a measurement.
{"formula": "YZr2Zn", "space_group": "P4mm", "property": "optical response and colour of a metal", "method": {"name": "r²SCAN", "program": "dft", "known_error": "In our tests on 21 metals, its reflectance near 633 nm missed the measured one by 4 percentage points in the median, but by 19 to 28 in copper, TiN and AuAl₂, and in an earlier test by 38 in VN."}, "notes": ["The spectrum is that of independent particles, without local fields or spin–orbit coupling. The free electrons' damping isn't calculated, but taken as 0.1 eV. The transitions between bands are smeared by 0.1 eV, and their lifetimes, which would smooth peaks and dips, are left out.", "A reflectance is a flat surface's at normal incidence, and the colour is that of its mirror reflection in daylight. They and ε are means over polarisations. The film is free-standing and has that mean ε, and the sunlight is AM1.5G. The sphere is far smaller than the wavelength, and a value for a range is a mean over photon energy. The dip is the lowest clear local minimum from 390 to 750 nm, and its place is only rough.", "These are the figures of the magnetic order that is given, and can change much with that order. The plasma energy and colour can be far off if the moments are false.", "The lowest plasmon is taken as the first energy at which ε₁ rises through zero with an ε₂ under 2, or under 5 if that zero is sharp. The strongest peak of energy loss can lie far higher. Over 8 eV ε₁ often grazes zero, so the plasmon can be many eV wide, and another zero could have counted. Its energy hasn't been tested against measurement."], "caution": "The crystal's structure or ground state is in some doubt; see the notes after the results.", "values": {"unscreened_plasma_energy_of_free_electrons_eV": 3.16, "least_unscreened_plasma_energy_over_polarisations_eV": 2.03, "polarisation_of_plasmon_and_onset": "across c", "lowest_plasmon_eV": 14.8, "interband_onset_eV": null, "reflectance_percent": {"450 nm": 51, "550 nm": 51, "633 nm": 57, "650 nm": 58}, "permittivity_at_633_nm": {"ε1": -4.5, "ε2": 18}, "dip_in_reflectance": {"wavelength_nm": 500, "reflectance_percent": 47}, "interband_ε2": {"0.5 eV": 72, "0.75 eV": 50, "1 eV": 40, "1.25 eV": 32, "1.5 eV": 28, "2 eV": 17, "3 eV": 14, "5 eV": 6.6}, "plasmonic_quality_−ε1/ε2_at_633_nm": 0.25, "colour_CIELAB": {"L*": 77, "a*": 5, "b*": 2, "C*": 6}, "sunlight_absorbed_by_an_opaque_piece_percent": 41, "daylight_through_a_10_nm_film_percent": 29, "width_of_hyperbolic_range_eV": 0.0, "absorption_of_a_small_sphere_in_water_um2_per_um3": {"400 to 700 nm": 17, "700 to 1350 nm": 4.9}, "mean_interband_ε2_from_800_to_2500_nm": 42}, "structure": {"cell": {"a": 3.352, "c": 8.238}, "sites": [["Y", "1a", 0, 0, 0], ["Zr", "1a", 0, 0, 0.4402], ["Zr", "1b", 0.5, 0.5, 0.6922], ["Zn", "1b", 0.5, 0.5, 0.2397]], "relaxed_in": "r²SCAN", "starting_structure": "a calculated one from the Alexandria database"}, "ground_state": {"method": "r²SCAN", "program": "dft", "energy_above_hull_meV_per_atom": 80, "magnetic_order": "ferromagnetic", "kind_of_order_is_decided_in_this_method": false}, "notes_on_the_results": {"notes": ["The free electrons' plasma energy is 3.16 eV (3.6 across c and 2.0 along c). The plasmon is given for light polarised across c, where the crystal conducts best. That polarisation's ε₁ first rises through zero at 2.29 eV, but with an ε₂ of 14 that is too damped to count as a plasmon. The lowest zero that is sharp, or has little loss, is the plasmon at 14.80 eV.", "For light polarised across c, the ε₂ of the transitions between bands is already over 1 at 0.3 eV, the lowest energy that is looked at, so no onset is given. A clear window, in which it stays under 1 just above the plasmon, is looked for only where the plasmon lies under 5 eV.", "The absorption of a small sphere of it in water has no strong, clear peak between 0.5 and 5 eV, but rises to 82 μm² per μm³ by 5 eV. The sphere's plasmon needs ε₁ near −3.5 and a small ε₂.", "From 0.3 eV, the lowest energy that is looked at, to 0.85 eV, ε₁ is negative for one polarisation and positive for another, and that is the widest of several such stretches. But to count as hyperbolic it has to be larger in size than ε₂ in both, and no such range is 0.05 eV wide. Within that stretch it comes nearest at 0.30 eV, where ε is −56 + 107i across c and 58 + 87i along c.", "The remaining notes are on the crystal's structure and ground state.", "The magnetic order is undecided, since the lowest states are too close to rank with confidence. DFT often gives a metal weak moments that the real one lacks, so this one's may not be real."]}, "run_times": {"this_property": ["r²SCAN single point with independent-particle optics (4 atoms, 2,312 k-points, 1,156-point k-mesh for the optics, 68 bands, k·p interpolation between the k-points, spin-polarised): 2.5 min on 4 vCPUs (Intel Xeon)."]}}